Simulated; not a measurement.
{"kind": "the pinning of a ferroelectric domain wall by a point defect", "material": "AlN", "phase": "wurtzite (P6₃mc), whose non-polar parent has flat hexagonal layers. That phase is assumed, and needn't be the stable one, nor switch in practice", "condition": "on its own relaxed lattice", "wall": "180° wall on (21-30), an IDB* with a kink every 2½ cells, whose step moves those kinks", "defect": "Lu in place of Al, neutral", "site": "at (0.333, 0.667, 0) of the non-polar parent's cell", "method": "Plane-wave PAW DFT at 0 K, with no applied field and no zero-point energy, in our DFT code, whose builds are named with the runs below. The main method is r²SCAN+rVV10, on whose forces the structures were relaxed. The periodic cell has 216 sites and two walls, and is 27 Å long. Its vectors are held at the clean cell's, midway through a step. The defect repeats every 8.2 Å along the wall, one to 82 Å², and every energy is for that area. One wall was put at 8 places, 1.0 Å apart. At each, the defect began on its own site, wherever the switching had carried that, and its diffusion wasn't searched. Deep in a domain the defect lies 8.5 Å or more from either wall. Each time DFT relaxed it, the learned potential PET-MAD then relaxed 11 shaken copies, and DFT tried the lowest other forms that it found, and those from the wall's other places, if any. A wall's stated distance leaves out any slide or lean of under a fifth of a step. At its lowest place, the host's moves and any empty site count from a clean cell whose wall lies only about there, which can shift them by 0.1 Å or more. A climbing elastic band joins each place to the next. It began on the clean wall's path, and on another too where PET-MAD found a lower one from other orders of the moving rows. The values in r²SCAN, PBEsol, LDA and HSE06 are single points on the main method's structures, stretched to each one's own lattice, which tend to agree better than separate relaxations would. Our DFT code's energies are on a shifted 2×2×1 k-mesh, at a cutoff of 540 eV (510 in HSE06). Its search for lower electronic states was on for each of those points, which were closed shells, without spin.", "numerical_checks": "For 55 cases in AlN, GaN and ZnO, a cell of 1.5 or 2 times the area, with longer columns, changed 54 bindings by 0.012 eV on average (7% of their mean size, and 0.15 eV at most, though some under 0.04 eV rose by half or more), and one by 0.22 eV, or 46% (GaN's N vacancy with a charge of +3, which took another form in the wider cell). But the barrier through the defect, less the clean wall's, fell in 46 of the 47 that have one, on average by about 100% of its mean size, and in nine enough to change its sign. For three defects in PbTiO₃, at 2.25 times the area, those two changes were 27% and 87%. For six at HfO₂'s Pbca wall, at twice the area, they were 7% and 104%, and for a charged vacancy the second changed sign. At another of HfO₂'s (010) walls three bindings fell by 8 to 38%, most for a charged vacancy that had held the wall partway through a step. So barriers, and such bindings, hold only for the cell that is named. Other walls of fluorites, and the niobates, hadn't been compared so. In 16 cases VASP's bindings on the same structures differed by 4% on average. Three times as many shaken copies changed none of 15 defects in AlN, HfO₂ and PbTiO₃ by over 1 meV, but shakes can miss a lower form altogether. Only fluorites can have had such starts, and the method says if they did. ", "series": ["The 180° wall on (21-30), an IDB* with a kink every 2½ cells, whose step moves those kinks, in AlN, on its own relaxed lattice, with a defect at (0.333, 0.667, 0) of the non-polar parent's cell, in a supercell of 216 sites, changing the defect", "The 180° wall on (21-30), an IDB* with a kink every 2½ cells, whose step moves those kinks, in AlN, with Lu in place of Al, neutral, at (0.333, 0.667, 0) of the non-polar parent's cell, changing the cell's width"], "lab_check": "No measured barrier or binding energy was found, nor any directly measured wall energy, so those are unchecked. The main method met five of six marks on walls' structure and gap, which were set beforehand. At GaN's (10-10) wall one domain's Ga layers lie 7.5 pm along c from the other's N layers, against a measured 8 ± 1 (7% less), and the wall expands by 4.7 pm, against 0 ± 4, which is the miss (1.7% of the planes' spacing; Labat et al., doi:10.1021/acsnano.5b03857). That plane is lower than (11-20), as is seen. The gap there is unchanged within 0.4%, where luminescence suggests a fall of 0.55% (arXiv:1607.04036). That met its mark only barely, so small changes of a gap shouldn't be trusted. In GaN with 31% Sc, the steps between facing columns are 2% larger for the metals, and 15% smaller for N, than those imaged in a film that its authors modelled at that share (arXiv:2312.08645).", "frame": "The wall lies in the xy plane, with the domain A above it and B below, and a step moves it upwards, so that B grows. From the non-polar parent, A's cations are shifted against its anions towards +x, and B's towards −x, and at a 90° wall both towards +z as well. A row is a line of atoms along x.", "meanings": "The binding energy is how far the lowest of the wall's places lies below the defect deep in the domain that it prefers. It's about zero or negative for a defect that repels the wall. The highest climb is the largest rise from any place to a later one as the wall passes, where steps beyond those calculated are taken to have the clean barrier.", "binding_energy_eV": {"r²SCAN+rVV10": 0.04, "r²SCAN": 0.041, "PBEsol": 0.045, "LDA": 0.047, "HSE06": 0.049}, "energy_deep_in_B_less_that_deep_in_A_eV": {"r²SCAN+rVV10": 0.0, "r²SCAN": 0.0, "PBEsol": 0.0, "LDA": 0.0, "HSE06": 0.0}, "clean_wall's_barrier_eV": {"r²SCAN+rVV10": 1.025, "r²SCAN": 1.027, "PBEsol": 0.94, "LDA": 0.976, "HSE06": 1.011}, "barrier_of_the_step_through_the_defect_upwards_and_downwards_eV": {"r²SCAN+rVV10": [0.822, 0.845], "r²SCAN": [0.832, 0.855], "PBEsol": [0.75, 0.772], "LDA": [0.777, 0.799], "HSE06": [0.813, 0.838]}, "highest_climb_to_pass_the_defect_upwards_and_downwards_eV": {"r²SCAN+rVV10": [1.154, 1.135], "r²SCAN": [1.156, 1.136], "PBEsol": [1.064, 1.038], "LDA": [1.104, 1.075], "HSE06": [1.149, 1.13]}, "agreement": "The methods agree on the sign of the defect's binding energy to the wall, and span 18% of the largest value. The methods agree on the sign of the barrier of the step through the defect, as the mean of its two directions, less the clean wall's, and span 6% of the largest value. The methods agree on the sign of the highest climb to pass the defect, in the harder direction, less the clean wall's barrier, and span 10% of the largest value.", "as_the_wall_passes": {"states": ["defect deep in A", "wall 3.4 Å below the defect", "top of band 1", "wall 2.4 Å below the defect", "top of band 2", "wall 1.4 Å below the defect", "top of band 3", "wall 0.3 Å below the defect", "top of band 4", "wall 0.7 Å above the defect", "top of band 5", "wall 1.7 Å above the defect", "top of band 6", "wall 2.7 Å above the defect", "top of band 7", "wall 3.7 Å above the defect", "defect deep in B"], "energies_eV": {"r²SCAN+rVV10": [0.0, -0.04, 1.015, 0.046, 1.099, -0.032, 0.995, 0.014, 0.836, -0.009, 1.087, 0.067, 1.114, 0.064, 1.066, -0.02, 0.0], "r²SCAN": [0.0, -0.041, 1.015, 0.045, 1.105, -0.024, 1.006, 0.023, 0.855, 0.0, 1.091, 0.066, 1.115, 0.062, 1.067, -0.021, 0.0], "PBEsol": [0.0, -0.031, 0.934, 0.038, 0.992, -0.046, 0.895, -0.01, 0.74, -0.032, 0.973, 0.052, 1.018, 0.051, 0.971, -0.016, 0.0], "LDA": [0.0, -0.032, 0.972, 0.04, 1.028, -0.047, 0.93, -0.01, 0.767, -0.032, 1.011, 0.055, 1.057, 0.054, 1.009, -0.017, 0.0], "HSE06": [0.0, -0.038, 0.997, 0.043, 1.081, -0.049, 0.965, -0.003, 0.81, -0.028, 1.063, 0.061, 1.1, 0.06, 1.046, -0.02, 0.0]}}, "in_r²SCAN+rVV10": {"clean_wall_energy_mJ_per_m2": 292, "single_domain": {"lattice_Å": {"a": 3.104, "c": 4.973}, "change_of_polarisation_as_the_wall_passes_by_Berry_phases_µC_per_cm2": 269.7}, "deep_in_A": {"Lu in place of Al": {"distances_to_the_nearest_counter_ions_Å": [2.11, 2.11, 2.11, 2.15, 2.93], "Bader_charge": 1.93}, "furthest_move_of_a_host_atom": "N, by 0.26 Å"}, "deep_in_B": {"Lu in place of Al": {"distances_to_the_nearest_counter_ions_Å": [2.11, 2.11, 2.11, 2.15, 2.93], "Bader_charge": 1.93}, "furthest_move_of_a_host_atom": "N, by 0.26 Å"}, "at_the_lowest_of_the_wall's_places": {"Lu in place of Al": {"distances_to_the_nearest_counter_ions_Å": [2.11, 2.11, 2.12, 2.15, 2.93], "Bader_charge": 1.93}, "furthest_move_of_a_host_atom": "N, by 0.27 Å"}}, "from_the_last_filled_level_to_the_first_empty_one_on_the_k-mesh_deep_in_A_deep_in_B_and_at_the_lowest_place_eV": {"r²SCAN+rVV10": [5.58, 5.58, 5.56], "HSE06": [6.35, 6.35, 6.33], "with_the_walls_and_no_defect": {"r²SCAN+rVV10": 5.59, "HSE06": 6.35}}, "structure_in_r²SCAN+rVV10": {"about": "The atoms within 3.9 Å of the defect at the lowest of the wall's places, in Å from it.", "atoms": ["Lu 0.000 0.000 0.000", "N -0.590 -1.306 1.552", "N -0.588 1.989 0.401", "N -0.606 -0.646 -1.929", "N 2.148 0.003 0.011", "N -2.927 0.002 0.012", "Al -2.453 -0.602 -1.756", "Al -2.453 1.822 0.372", "Al -2.454 -1.207 1.422", "Al 0.058 -2.348 -2.060", "Al 0.058 0.609 -3.093", "Al 0.067 -2.972 1.080", "Al 0.073 3.001 -1.012", "Al 0.074 2.377 2.092", "Al 2.615 -0.591 -1.712", "Al 2.612 1.780 0.360", "Al 2.610 -1.180 1.386", "Al 0.072 -0.615 3.137", "N -0.513 -3.457 -0.670", "N -0.501 2.338 -2.679", "N -0.509 1.162 3.419", "N 1.987 -2.330 -2.012", "N 1.981 0.586 -3.031", "N 1.968 2.942 -0.998", "N 1.972 -2.930 1.041", "N 1.978 2.345 2.052", "N 1.977 -0.594 3.074"]}, "run_times": ["r²SCAN+rVV10 relaxation of the unit cell in our DFT code, with starts or steps proposed by the learned potential PET-MAD, and its Berry phases (4 atoms): 26 s on 8 vCPUs (AMD EPYC).", "r²SCAN+rVV10 relaxations and elastic bands of a clean wall in our DFT code, with starts or steps proposed by the learned potential PET-MAD (108 atoms): 710 s on 8 vCPUs (AMD EPYC).", "r²SCAN+rVV10 single points in our DFT code, with a search for lower electronic states, 2 runs (108 to 216 atoms): 142 to 404 s each on 8 vCPUs (AMD EPYC).", "r²SCAN+rVV10 relaxations and elastic bands of the clean wall in the defect's cell, in our DFT code, with starts or steps proposed by the learned potential PET-MAD (216 atoms): 2,170 s on 16 vCPUs (AMD EPYC).", "r²SCAN+rVV10 relaxations of the defect with the wall at one place, in our DFT code, with starts or steps proposed by the learned potential PET-MAD, 10 runs (216 atoms): 128 to 205 s each on 16 vCPUs (AMD EPYC).", "r²SCAN+rVV10 relaxations in our DFT code, where the defect's forms at the wall's places differed, from each other's: 5 s on 16 vCPUs (AMD EPYC).", "r²SCAN+rVV10 elastic bands of one step of the wall, in our DFT code, with starts or steps proposed by the learned potential PET-MAD, 7 runs (216 atoms): 575 to 989 s each on 16 vCPUs (AMD EPYC).", "r²SCAN relaxation of the unit cell in our DFT code, with starts or steps proposed by the learned potential PET-MAD, and its Berry phases (4 atoms): 22 s on 8 vCPUs (AMD EPYC).", "r²SCAN single points in our DFT code, with a search for lower electronic states (216 atoms): 356 s on 8 vCPUs (AMD EPYC).", "PBEsol relaxation of the unit cell in our DFT code, with starts or steps proposed by the learned potential PET-MAD, and its Berry phases (4 atoms): 20 s on 8 vCPUs (AMD EPYC).", "PBEsol single points in our DFT code, with a search for lower electronic states (216 atoms): 223 s on 8 vCPUs (AMD EPYC).", "LDA relaxation of the unit cell in our DFT code, with starts or steps proposed by the learned potential PET-MAD, and its Berry phases (4 atoms): 17 s on 8 vCPUs (AMD EPYC).", "LDA single points in our DFT code, with a search for lower electronic states (216 atoms): 212 s on 8 vCPUs (AMD EPYC).", "HSE06 relaxation of the unit cell in our DFT code, with starts or steps proposed by the learned potential PET-MAD (4 atoms): 19 s on 8 vCPUs (AMD EPYC).", "HSE06 single points in our DFT code, with a search for lower electronic states, 2 runs (216 atoms): 95 to 194 s each on one H200.", "r²SCAN+rVV10 single points in our DFT code, with a search for lower electronic states (216 atoms): 558 s on 16 vCPUs (AMD EPYC).", "r²SCAN single points in our DFT code, with a search for lower electronic states (216 atoms): 500 s on 16 vCPUs (AMD EPYC).", "PBEsol single points in our DFT code, with a search for lower electronic states (216 atoms): 385 s on 16 vCPUs (AMD EPYC).", "LDA single points in our DFT code, with a search for lower electronic states (216 atoms): 366 s on 16 vCPUs (AMD EPYC)."]}